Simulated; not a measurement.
{"formula": "MgSn2Sb2", "space_group": "Cmc2_1", "property": "electric field gradients and quadrupole couplings", "method": {"name": "r²SCAN+rVV10", "program": "dft", "known_error": "In our tests on 74 crystals, 83 quadrupole couplings of various elements lay typically 10% from the measured ones, and within 25% four times in five, though small ones can be far off."}, "notes": ["The gradients are for atoms at rest. Vzz is the tensor's principal value of largest size. A coupling is the size of eQVzz/h, for the isotope's tabulated quadrupole moment Q (Stone, IAEA, INDC(NDS)-0833, 2021). A site's number counts its element's sites in the structure's order.", "Spin–orbit coupling is left out, which can move the gradients at and beside Sn and Sb. In our tests it moved some heavy elements' by next to nothing, and Bi's in Bi₂Se₃ by over half."], "caution": "Some of these results are doubtful; see the notes after them.", "structure": {"cell": {"a": 4.639, "b": 17.506, "c": 7.01}, "sites": [["Mg", "4a", 0, 0.0947, 0], ["Sn", "4a", 0, 0.3078, 0.1719], ["Sn", "4a", 0, 0.4712, 0.803], ["Sb", "4a", 0, 0.0714, 0.5908], ["Sb", "4a", 0, 0.3151, 0.6052]], "relaxed_in": "r²SCAN+rVV10", "starting_structure": "a calculated one from the Open Quantum Materials Database"}, "values": {"sites": {"Mg": {"Vzz_1e21_V_per_m2": 0.37, "asymmetry": 0.19, "isotope": "25Mg", "quadrupole_coupling_size_MHz": 1.79, "highest_NQR_line_MHz": 0.532}, "Sn1": {"Vzz_1e21_V_per_m2": -4.9, "asymmetry": 0.52}, "Sn2": {"Vzz_1e21_V_per_m2": -3.86, "asymmetry": 0.05}, "Sb1": {"Vzz_1e21_V_per_m2": 13.7, "asymmetry": 0.97, "Vzz_axis": "along a", "isotope": "121Sb", "quadrupole_coupling_size_MHz": 180, "highest_NQR_line_MHz": 48.0}, "Sb2": {"Vzz_1e21_V_per_m2": 12.9, "asymmetry": 0.82, "Vzz_axis": "towards a neighbouring Sn", "isotope": "121Sb", "quadrupole_coupling_size_MHz": 169, "highest_NQR_line_MHz": 46.0}}}, "ground_state": {"method": "r²SCAN+rVV10", "program": "dft", "energy_above_hull_meV_per_atom": 140, "magnetic_order": "none"}, "notes_on_the_results": {"notes": ["By Löwdin's projections, Sb1's p orbital along the axis of Vzz holds 1.08 electrons, and the two across it 1.31 each on average; Sb2's p orbital along the axis of Vzz holds 1.10 electrons, and the two across it 1.33 each on average. These counts move charge from anions to cations, so they compare only between sites with like neighbours, and to about 0.03 electron. In our tests such counts followed large changes of a gradient, but not always those of about 10%.", "At Mg, Sn1 and Sn2, a coarser mesh of k-points may change the gradient by up to a quarter, or by 0.04 × 10²¹ V/m² where it is small.", "Where the asymmetry is near 1, Vzz's sign and axis say little."]}, "run_times": {"this_property": ["r²SCAN+rVV10 single point with electric field gradients, 2 runs (10 atoms): 25 s (756 k-points) and 42 s (1,512 k-points) on 16 vCPUs (AMD EPYC).", "r²SCAN+rVV10 single point (10 atoms, 360 k-points): 25 s on 16 vCPUs (AMD EPYC).", "Together these used 25 vCPU-minutes."]}}